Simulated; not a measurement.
{"material": "amorphous Ta₈₃Ba₁₇ oxide", "family": "optical oxide films and glasses", "design": {"base": "Ta", "second": "Ba", "second_percent": 17, "third": null, "third_percent": 0, "fourth": null, "fourth_percent": 0}, "nominal_atomic_percent": {"Ba": 5.24, "O": 69.18, "Ta": 25.58}, "method": "The learned potential PET-MAD-S 1.6 cooled 6 melts of about 102 atoms (starting temperature 4300 to 4500 K) at 94 to 98 K/ps, with its pressure corrected to DFT's, to 45% of their starting temperature, and then to 300 K in a few ps. r²SCAN+rVV10 then relaxed each glass's atoms and volume at 0 K. Springs kept the hot anions from pairing. So fast a quench leaves more disorder than a real glass has, and the composition may really crystallise or unmix. VASP then calculated the cells in r²SCAN+rVV10 at one k-point, without spin. A cell counts as relaxed if no force is over 0.15 eV/Å. A learned potential proposes how the ions follow a strain or a field, and directions in which it slides are pinned. That can leave one cell's modulus a fifth too high. The moduli are Voigt's averages, an upper bound. Neighbours are counted within 1.32 times the cation's usual distance to its three nearest anions, and their means are over the cations. The mean bond length averages each kind of bond's median. The formation energy is from the elements' crystals and molecules, whose runs had their own cutoff and k-meshes, with no correction. The electrons' responses are plain r²SCAN's. The spectrum is of independent electrons on a finer mesh, with the empty bands raised by HSE06's shift. Tauc's line is fitted where α is 30,000 to 200,000 per cm, and no gap is given where it ends well below the cells' lowest transitions. The index is at 633 nm, from ε∞ in a finite field, with that spectrum's dispersion.", "check_against_measurements": {"summary": "Against measurements on dense films and bulk glasses of oxides and oxynitrides, this method's mean error, and its root-mean-square error in a change, were: density 1% low and 5% (45 cases); Young's modulus 18% low and 21% (29 cases); index 1% high and 3% (34 cases); dielectric constant κ 3% low and 37% (76 cases); Tauc gap 13% low and 23% (31 cases, and 1 with no value). Over amorphous materials of all sorts, they were 1% high and 2% for 50 bond lengths, and 1% high and 13% for 53 coordination numbers. No formation energy or thermal conductivity was compared.", "properties": {"density": {"bar": "met", "least_change_taken_as_resolved": "12%"}, "Young's modulus": {"bar": "missed, with an error in a change of 21% (23% among films), against a bar of 11% and 64% for predicting no change", "least_change_taken_as_resolved": "26%"}, "refractive index": {"bar": "missed, with an error in a change of 4.1% among films, against a bar of 3.5% and 19% for predicting no change", "least_change_taken_as_resolved": "7%"}, "dielectric constant κ": {"bar": "missed, with an error in a change of 37% (45% among films), against a bar of 15% and 90% for predicting no change", "least_change_taken_as_resolved": "57%"}, "Tauc gap": {"bar": "missed, with an error in a change of 23%, against a bar of 9% and 39% for predicting no change", "least_change_taken_as_resolved": "26%"}, "mean bond length": {"bar": "missed, with an error in a change of 2.7% among films, against a bar of 2% and 22% for predicting no change", "least_change_taken_as_resolved": "4%"}, "mean coordination number": {"bar": "missed, with an error in a change of 13% (15% among films), against a bar of 10% and 69% for predicting no change", "least_change_taken_as_resolved": "17%"}}}, "density_g_per_cm3": {"mean": 7.085, "standard_error": 0.115, "cells": 6}, "youngs_modulus_gpa": {"mean": 72.304, "standard_error": 6.366, "cells": 5}, "refractive_index": {"mean": 2.005, "standard_error": 0.019, "cells": 4}, "static_dielectric_constant": {"mean": 17.759, "standard_error": 1.156, "cells": 4}, "tauc_gap_ev": {"mean": 4.856, "standard_error": 0.027, "cells": 4}, "mean_coordination": {"mean": 6.048, "standard_error": 0.118, "cells": 6}, "mean_bond_length_angstrom": {"mean": 2.156, "standard_error": 0.013, "cells": 6}, "formation_energy_ev_per_atom": {"mean": -3.105, "standard_error": 0.007, "cells": 6}, "reuss_lower_bound_on_youngs_modulus_gpa": 61.247, "neighbours": {"Ba": {"O": {"number": 8.156, "median_distance_angstrom": 2.801}}, "O": {"Ba": {"number": 0.618, "median_distance_angstrom": 2.801}, "Ta": {"number": 2.076, "median_distance_angstrom": 1.964}}, "Ta": {"O": {"number": 5.615, "median_distance_angstrom": 1.964}}}, "spectrum": {"note": "Near and below the gap it includes the defect states that so fast a quench leaves.", "photon_energy_ev": [3.9, 4.4, 4.9, 5.4, 5.9, 6.4, 6.9, 7.4, 7.9], "epsilon_2": [0.0, 0.0, 0.057, 0.907, 2.844, 4.402, 4.768, 4.711, 4.334]}, "notes_on_the_results": {"remarks": ["Cell 3 gave no elastic constants. They came out unstable, which this method's noise can cause.", "HSE06's highest filled and lowest empty levels at Γ, which may be a defect's, lie 4.85, 4.76, 5.04, 4.86 eV apart in the cells. It puts the six levels on each side of the gap 1.05 eV further apart, on average, than r²SCAN does.", "Tauc's line is fitted to the cells' mean r²SCAN spectrum of independent electrons, raised by that much, where α is 30,000 to 200,000 cm⁻¹. α first reaches 10,000 cm⁻¹ at 5.00 eV and 100,000 cm⁻¹ at 5.45 eV.", "The cells' own indices are 1.967, 2.042, 2.032, 1.979, and those cells' mean density is 7.030 g/cm³."]}, "run_times": ["melt and quench on the learned potential PET-MAD-S 1.6 (with VASP's single points, to correct its pressure), 6 runs (101 to 103 atoms): 9,296 to 19,247 s each on 4 vCPUs (AMD EPYC).", "r²SCAN+rVV10 relaxation in VASP, 6 runs (101 to 103 atoms): 757 to 4,687 s each on 16 vCPUs (AMD EPYC, Intel Xeon).", "r²SCAN response to a field in VASP, 4 runs (101 to 103 atoms): 2,161 to 4,337 s each on 16 vCPUs (AMD EPYC).", "r²SCAN+rVV10 force constants in VASP, 4 runs (101 to 103 atoms): 706 to 1,718 s each on 16 vCPUs (AMD EPYC, Intel Xeon).", "r²SCAN+rVV10 elastic constants in VASP, 5 runs (101 to 103 atoms): 1,154 to 2,256 s each on 16 vCPUs (AMD EPYC, Intel Xeon).", "HSE06 levels in VASP, 4 runs (101 to 103 atoms): 360 to 554 s each on 16 vCPUs (AMD EPYC, Intel Xeon).", "r²SCAN optical spectrum in VASP, 4 runs (101 to 103 atoms): 824 to 1,915 s each on 16 vCPUs (AMD EPYC, Intel Xeon).", "r²SCAN response to a field in VASP (again, by damped steps, as the Born charges had missed their sum rule) (101 atoms): 3,526 s on 16 vCPUs (AMD EPYC).", "r²SCAN+rVV10 elastic constants in VASP, with no result: 1,569 s on 16 vCPUs (Intel Xeon)."]}